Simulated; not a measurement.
{"material": "amorphous Si₇₂Ca₁₇Al₁₁ oxynitride with 59% N", "nominal_atomic_percent": {"Al": 4.64, "Ca": 7.17, "N": 34.11, "O": 23.71, "Si": 30.37}, "how_its_cells_were_made": "The learned potential PET-MAD-S 1.6 cooled 6 melts of about 100 atoms (starting temperature 3700 to 4200 K) at 82 to 92 K/ps, with its pressure corrected to DFT's, to 45% of their starting temperature, and then to 300 K in a few ps. VASP, in r²SCAN+rVV10 without spin, then relaxed each glass's atoms and volume at 0 K. Springs kept the hot anions from pairing. So fast a quench leaves more disorder than a real glass has, and the composition may really crystallise or unmix.", "cell": "Number 4 of 6. One cell's values scatter about the glass's.", "atoms_in_the_cell": {"Al": 5, "Ca": 7, "N": 35, "O": 24, "Si": 31}, "structure": {"method": "A learned potential's quench, last relaxed in r²SCAN+rVV10 by our DFT code.", "cubic_cell_side_angstrom": 10.543, "positions_angstrom": {"Al": [[9.29, 10.42, 0.85], [8.45, 5.21, 3.38], [1.78, 7.23, 8.19], [1.99, 6.64, 4.96], [2.82, 9.6, 5.09]], "Ca": [[1.01, 1.44, 3.24], [4.4, 5.06, 6.64], [9.74, 2.44, 8.07], [9.92, 5.79, 10.05], [4.26, 8.26, 10.42], [6.04, 2.31, 4.95], [6.64, 7.75, 2.32]], "N": [[2.54, 10.01, 3.16], [0.93, 7.98, 4.16], [6.54, 1.41, 0.77], [8.09, 6.03, 5.03], [1.35, 7.22, 10.13], [1.33, 1.94, 0.91], [9.96, 3.63, 3.25], [6.21, 8.06, 4.7], [5.35, 9.64, 6.82], [5.31, 1.77, 8.13], [9.33, 3.91, 6.29], [6.5, 7.13, 9.99], [8.61, 8.49, 6.51], [0.96, 2.59, 5.37], [3.08, 3.67, 9.8], [7.98, 5.96, 7.85], [6.26, 9.82, 9.46], [7.79, 9.28, 0.84], [5.49, 4.71, 8.92], [5.19, 9.6, 1.7], [0.62, 3.92, 9.26], [1.17, 4.95, 1.22], [6.58, 3.9, 6.6], [8.6, 8.66, 3.77], [5.27, 3.69, 1.03], [3.81, 6.04, 0.43], [2.94, 3.02, 7.41], [2.29, 0.39, 6.22], [7.36, 3.24, 3.27], [2.09, 1.04, 8.84], [0.73, 5.32, 4.44], [9.05, 0.86, 2.58], [1.34, 9.0, 8.25], [3.2, 7.93, 5.8], [3.93, 1.31, 10.44]], "O": [[3.26, 5.35, 4.78], [4.53, 10.27, 4.43], [0.01, 6.72, 7.73], [8.62, 3.21, 0.97], [3.61, 7.87, 8.4], [2.36, 5.59, 7.69], [9.33, 0.27, 5.22], [7.64, 0.45, 7.32], [4.42, 1.49, 2.53], [3.66, 2.6, 5.0], [2.42, 7.43, 2.04], [8.83, 8.16, 9.12], [2.33, 9.72, 0.3], [2.28, 3.58, 3.01], [0.11, 8.91, 2.08], [10.25, 0.28, 7.49], [5.01, 4.12, 3.59], [8.89, 1.1, 10.12], [5.57, 6.89, 7.26], [9.47, 6.48, 2.53], [6.96, 5.55, 2.32], [6.94, 0.16, 4.48], [10.48, 9.84, 10.34], [7.57, 3.02, 9.1]], "Si": [[2.07, 4.16, 8.39], [10.52, 3.9, 5.14], [7.99, 4.92, 6.39], [1.47, 3.47, 0.18], [6.37, 10.26, 0.63], [9.07, 7.33, 7.7], [7.43, 8.51, 9.88], [2.26, 0.83, 0.01], [4.95, 2.01, 1.03], [1.13, 8.92, 9.93], [5.85, 9.59, 5.15], [6.24, 3.3, 8.14], [4.45, 4.65, 10.36], [10.0, 7.86, 3.24], [8.97, 10.19, 6.7], [8.73, 2.6, 2.53], [3.47, 3.93, 4.04], [1.63, 8.66, 2.74], [3.58, 2.02, 8.8], [2.39, 2.12, 6.04], [4.41, 8.11, 7.03], [7.81, 7.72, 5.1], [8.49, 10.4, 3.89], [6.4, 6.21, 8.59], [1.4, 10.53, 7.66], [0.88, 4.56, 2.9], [6.1, 0.16, 7.99], [6.16, 4.16, 2.43], [2.21, 6.35, 0.79], [4.19, 10.42, 2.77], [7.82, 2.2, 10.5]]}}, "density": {"method": "The volume that VASP's r²SCAN+rVV10 gave after the learned potential's quench.", "known_error": "It was 4% from the measured density (root mean square) in 45 oxide glasses and dense films.", "g_per_cm3": 3.06}, "thermal_conductivity": {"method": "Calculated by the harmonic theory of Allen and Feldman, in r²SCAN+rVV10 without spin, by our plane-wave PAW DFT code. That relaxed the cell's atoms again at its volume, to 0.003 eV/Å, and found its force constants by perturbation theory, at 500 eV and Γ. They were interpolated to 4×4×4 wavevectors, with the long-ranged forces of the Born charges. A mode's diffusivity sums its couplings to the others by the heat flux, and we gave that sum's delta function a Gaussian's standard deviation of 1.6 meV, which is four spacings of the lower half of the modes. The modes have Bose–Einstein statistics, and the structure is frozen at every temperature. Anharmonicity, the long free paths of sound waves, any electrons' heat and a film's interfaces are left out.", "known_error": "It usually reads low, and it failed its check on films. For about 55 bulk oxide glasses at room temperature, it gave a median 0.8 of the measured value, and 0.65 to 1.1 for eight in ten. About a quarter of those were measured as diffusivities, which we multiplied by our own heat capacities. For 19 oxide and nitride films the median was 0.8 too, but that range was 0.5 to 1.6, and it predicted the changes between one laboratory's films no better than assuming none. In–Zn and In–Ga–Zn oxides read 0.45 to 0.75, and no oxide of Hf or Zr could be checked. Other temperatures are nearly unchecked, and the cold values can be much lower still, as Si₃N₄'s was at 100 K.", "cautions": ["Some of these results are doubtful; see the notes after them."], "at_300_k_w_per_m_k": 1.16, "along_x_y_and_z_at_300_k_w_per_m_k": [1.18, 1.23, 1.07], "by_temperature_w_per_m_k": {"100 K": 0.464, "150 K": 0.718, "200 K": 0.911, "250 K": 1.05, "300 K": 1.16, "400 K": 1.31, "500 K": 1.4, "600 K": 1.45}, "notes_on_the_results": {"cautions": ["In this cell, halving or doubling the Gaussian changes the value at 100 K by 11%."]}}, "dielectric_response": {"method": "Perturbation theory in r²SCAN+rVV10 by our DFT code, on a shifted 2×2×2 mesh, with the ions' part from the harmonic modes at Γ. One soft mode can dominate that part in a cell.", "known_error": "These weren't themselves checked against measurements. In 356 oxide cells both constants were a median 2% above those of a method in VASP, whose static constant erred by about 25% against measured oxides. That one was 1.6 to 1.8 times too high for five of nine films with much La or Zr, and only 0.4 to 0.6 of the four highest measured constants, those of Nb₂O₅, SrTa₂O₆, LaLuO₃ and a bismuth borate.", "electronic_dielectric_constant": 3.59, "static_dielectric_constant": 8.93, "mean_born_charges_e": {"Al": 2.96, "Ca": 2.43, "N": -2.35, "O": -1.99, "Si": 3.17}}, "run_times": ["r²SCAN+rVV10 relaxation, perturbation theory with a field and Allen–Feldman sums in our DFT code (102 atoms): 409 s on 16 vCPUs (AMD EPYC)."]}